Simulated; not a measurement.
{"film": "amorphous In–Zn oxide (In:Zn = 1:3)", "defect": "one added F", "series": "Added F atoms in amorphous In–Zn oxide (In:Zn = 1:3), from site to site", "method": "Plane-wave PAW DFT in our DFT code, at the one k-point (¼, ¼, ¼) and at the film's own fixed lattice. r²SCAN found the structures, with the middle of a smooth cutoff at 330 eV in the searches and then at 540 eV. HSE06, DD-PBE0 and HISS are single points at those structures, at 510 eV. DD-PBE0 has 1/ε∞ = 0.252 of exact exchange, by the film's calculated ε∞, and HISS is a double range-separated hybrid. An even number of electrons was relaxed without spin, and then tested for a lower magnetic state in r²SCAN, but not in the hybrids. \"HSE06, relaxed\" is no single point, but has each structure converged again in HSE06. At each charge DFT relaxed starting structures about the site. Where a first round of those gave a form of the wanted sort, with an even number of electrons, a learned potential proposed more. The lowest form of that sort was taken, which needn't be the lowest in the cell. Where hops were searched, it then settled, step by step, into any lower minimum that it reaches with its charge kept, either over less than 0.2 eV or, if that minimum is no hop away, by a way no higher than its lowest hop. The film wasn't annealed about it. Only the ion F⁻ was searched, between the film's atoms or in the place of an O that it pushes out. The first starts lay within about 3.5 Å of the chosen O, and were followed wherever they relaxed to. A formation energy has the Fermi level at the same method's conduction edge, counts F from ½F₂ at rest, and has Kumagai and Oba's correction for a charge's images. The edges are from a 2×2×2 mesh through Γ. Electrons that spread over more than a quarter of the atoms are the band's, and give no value. Atoms' charges and spins, lengths and harmonic wavenumbers are r²SCAN's, the last with all but the defect's own atoms held. A free energy adds the ideal gases, those atoms' modes and an O₂'s spin states, less the chosen O's three modes for each O of the film that those atoms include or replace, and no other change in the film's vibrations or edges. To see whether the glass itself had relaxed, each of r²SCAN's forms was undone and relaxed, which can miss a gain. A form one hop away wasn't, and may include one. It's the end of a hop that was recorded, and others may end lower. In, Ga and Zn count as bonded to O, F or N within 2.65, 2.35 and 2.5 Å, and to Cl within 0.35 more. Two anions are bonded within 2.1 Å, or 2.3 with Cl. A metal's count of O leaves out an added O₂. Its bond to O is broken or made if it passes that length by 0.15 Å on both sides. Coordinates are in Å from the middle of the defect's anions, or from the O that has most of a lone hole, as are a form's distances to the chosen site and to other forms. The film's change leaves out any atom that is added or taken out, with its bonds.", "film's_making": "The film is modelled by 7 cubic, periodic and stoichiometric cells of 153 atoms, with no surface and no hydrogen of their own. A learned potential cooled each from a melt, at 30 K/ps from 1,900 to 700 K, at no pressure. Most compositions were cooled more slowly, but those like this one then tend to crystallise. 3 more of this film's cells were dropped for beginning to crystallise. r²SCAN relaxed the cells to zero pressure, though a cube keeps a shear stress of about 1 GPa, and aged them: it put a vacancy (neutral, and +2) or a proton at each O, or a hydride beside each metal atom, relaxed, undid that and relaxed again, and kept any form that was over 0.04 eV lower with no O–O or metal–metal bond. A wider search can still find lower ones. A sputtered or ALD film isn't made so, and its structure may differ.", "known_errors": "At 30 sites of ten such defects in three compositions, r²SCAN's search was repeated with up to twice the starts and other random shakes. Of their 55 forms, 51 kept their energy within 0.05 eV. The other four differed by 0.3 to 0.5 eV (20 to 35% of r²SCAN's mean gap), two each way, so a search can miss a lower form. In cells four times as large, relaxed again in r²SCAN at the lower cutoff and with no new search, 55 formation energies moved by 0.13 eV, and 39 levels by 0.12 (root mean squares; both about 9% of that gap). Those of charged added O, of two holes and of two trapped electrons moved by up to 0.5. At the same structures, 16 r²SCAN levels differed in VASP by 0.04 eV, and 47 formation energies by 0.08 (root mean squares; 3 and 6% of that gap).", "lab_check": "No energy or level of this defect in an amorphous film was compared with a measurement, so those and their trends with composition are unchecked. In crystals, the enthalpies of making ZnF₂ and GaF₃ from their metals' oxides and F₂, with O₂ given off, were compared with measured ones, at 298 K and with r²SCAN's harmonic modes. HSE06's were 2.5% off (0.05 eV for each F; a root mean square), within our bar of 0.2 eV, r²SCAN's and DD-PBE0's 3%, and HISS's 6%. HSE06's gap of amorphous InGaZnO₄ is 21% under measured ones, and DD-PBE0's and HISS's are 8 to 9% over.", "cell": {"atoms": "In18 Zn54 O81", "side_Å": 12.46, "film's_density_g/cm³": 6.03}, "site": "cell 6, site 146, an O that was chosen at random, apart from its cell's others", "cell's_gap_eV": {"r²SCAN": 0.94, "HSE06": 2.08, "DD-PBE0": 2.78, "HISS": 2.96, "HSE06, relaxed": 2.11}, "calculated_static_permittivity_in_the_correction": 13.3, "charges": [{"charge": "−1", "starting_structures": "45", "it_is": "a fluoride ion", "its_anions": [{"atom": "F", "its_metals_(and_how_many_O_each_has)": "Zn at 2.03 Å (3 O), Zn at 2.09 Å (3 O), Zn at 2.26 Å (3 O)", "Bader_charge_e": -0.81}], "from_the_chosen_site_Å": 2.19, "film's_change": {"furthest_move": "O by 1.33 Å", "move_over_0.5_Å": "3 O and 1 Zn", "bonds_broken": "2 Zn–O", "bonds_made": "1 Zn–O"}, "atoms_within_3.5_Å_xyz": "F 0.00 0.00 0.00; Zn 0.02 -1.40 1.48; Zn 0.13 0.05 -2.08; Zn -2.22 0.42 0.06; O -0.74 0.06 2.59; Zn -0.56 1.93 1.91; O -0.66 -1.66 -2.15; O -1.67 2.22 0.34; O 2.00 0.43 -2.07; O 2.93 -0.61 0.56; Zn 2.62 -1.23 -1.27; Zn -0.56 2.93 -1.06; O -2.82 -1.13 0.93; In 2.29 0.52 2.28; O -0.15 -3.21 0.92; O -0.46 1.81 -2.81; O -2.87 0.30 -1.76; O 1.65 -1.54 2.56", "its_own_atoms'_wavenumbers_cm⁻¹": [354, 232, 180], "formation_energy_eV": {"r²SCAN": -3.08, "HSE06": -3.01, "DD-PBE0": -3.34, "HISS": -3.59, "HSE06, relaxed": -3.03}, "of_which_the_images'_correction_in_r²SCAN_eV": 0.12, "to_add_for_a_free_energy_eV": {"against": "1 bar of F₂", "100 °C": 0.31}}], "note_on_the_runs": "A run of rough relaxations has up to four, with the time of all and the steps of the longest.", "run_times": ["rough r²SCAN relaxations of a search, in our DFT code, 13 runs (153 to 154 atoms): 51 to 866 s each on 4 vCPUs (AMD EPYC, Intel Xeon).", "relaxations with a learned potential, and not DFT (154 atoms): 5 s on one shared H100.", "r²SCAN relaxation and single point, in our DFT code, 2 runs (153 to 154 atoms): 204 to 310 s each on 8 vCPUs (AMD EPYC, AMD EPYC 9755).", "single points in HSE06, DD-PBE0, HISS, with the search for lower states, in our DFT code (154 atoms): 38 s on one H100.", "HSE06 relaxation and single point, in our DFT code (154 atoms): 30 s on one H100.", "r²SCAN force constants by finite differences, in our DFT code, 2 runs (153 to 154 atoms): 210 to 267 s each on 8 vCPUs (AMD EPYC, AMD EPYC 9755).", "the molecule F₂ in each method, with its modes, in our DFT code (2 atoms): 129 s on 8 vCPUs (AMD EPYC).", "rough r²SCAN relaxations of a search, in our DFT code (153 atoms): 47 s on 8 vCPUs (AMD EPYC).", "single points in HSE06, DD-PBE0, HISS, with the search for lower states, in our DFT code (153 atoms): 36 s on one H200.", "HSE06 relaxation and single point, in our DFT code (153 atoms): 17 s on one H200.", "single points in r²SCAN, HSE06, DD-PBE0, HISS, with the search for lower states, in our DFT code (153 atoms): 91 s on one H200.", "single points in HSE06, with the search for lower states, in our DFT code (153 atoms): 29 s on one H200."]}